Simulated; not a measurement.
{"formula": "TaNi2B2", "space_group": "I4/mmm", "property": "Bader charges", "method": {"name": "r²SCAN, with Bader's analysis of the density", "program": "our DFT code", "known_error": "In our tests on over 100 crystals, our DFT code's and VASP's mean charges of an element differed by 0.01 e in the median, and by about 0.3 e at most, in perchlorates, where our DFT code's match a calculation with all the electrons."}, "notes": ["A Bader charge is not an oxidation state: in a salt it's usually smaller, and in an alloy it also counts how the atoms share the space.", "Our own script averages the atoms' charges, and gives any maximum of the density on a bond between two like atoms of a non-metal or metalloid to those atoms.", "Electrons between the atoms, as in an electride, count as an atom's unless the density has a maximum there.", "The values leave out spin–orbit coupling."], "caution": "The crystal's structure or ground state is in some doubt; see the notes after the results.", "values": {"mean_charges_e": {"Ta": 1.71, "Ni": -0.17, "B": -0.69}, "mean_basin_volumes_Å3": {"Ta": 11.7, "Ni": 9.8, "B": 8.4}}, "structure": {"cell": {"a": 3.317, "c": 8.708}, "sites": [["Ta", "2a", 0, 0, 0], ["Ni", "4d", 0, 0.5, 0.25], ["B", "4e", 0, 0, 0.3993]], "relaxed_in": "r²SCAN", "starting_structure": "a calculated one from the Alexandria database"}, "ground_state": {"method": "r²SCAN", "program": "our DFT code", "energy_above_hull_meV_per_atom": 20, "magnetic_order": "antiferromagnetic", "kind_of_order_is_decided_in_this_method": false}, "notes_on_the_results": {"notes": ["The remaining notes are on the crystal's structure and ground state.", "The magnetic order is undecided, since the lowest states are too close to rank with confidence. DFT often gives a metal weak moments that the real one lacks, so this one's may not be real."]}, "run_times": {"this_property": ["Our DFT code, r²SCAN single point with Bader charges (10 atoms, 972 k-points, spin-polarised): 26 s on 16 vCPUs (AMD EPYC)."]}}